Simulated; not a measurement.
{"formula": "Nb2MnPd9", "space_group": "P4/mmm", "property": "relaxed structure and formation energy", "method": {"name": "r²SCAN", "program": "dft", "known_error": "On magnetic metals in our tests, it missed measured formation enthalpies by 0.08 eV per atom and volumes by 2% on average. Its competing phases and elements may have used any of our builds. Put on one zero, their energies agreed within 0.13 meV per atom in nine of ten, but about one magnetic run in fifty ended in another state."}, "notes": ["A learned potential took the relaxation's first steps, and DFT finished it. No distortion of lower symmetry was looked for, except any that an order of spins or orbitals brings, so the crystal may be unstable against one.", "The hull is built from a list of measured and predicted phases of these elements, in the same method. Most of those were relaxed by a learned potential and then loosely by DFT, which in a few left the potential's cell as it was.", "In our tests the cohesive energies of 22 transition metals missed by 0.4 eV per atom on average, and a compound carries its elements' errors in proportion.", "The states at the Fermi level are averaged over about 0.1 eV.", "A label such as Pd1 counts that element's sites, in the structure's order.", "The formation energy is relative to bcc Nb, antiferromagnetic δ-Mn (lower in r²SCAN than its usual form) and fcc Pd (ferromagnetic in r²SCAN, unlike the real metal; the moments lower that metal by about 10 meV per Pd atom).", "Our list of phases has no other structure of this formula, so none was compared.", "r²SCAN can give a metal moments that are too large, or that the real one lacks, and can choose the wrong order."], "caution": "Some of these results are doubtful; see the notes after them.", "values": {"formation_energy_eV_per_atom": -0.425, "energy_above_hull_meV_per_atom": 22, "cohesive_energy_eV_per_atom": 4.84, "band_gap_eV": 0.0, "states_at_fermi_level_per_eV_per_atom": 0.24, "unenhanced_sommerfeld_coefficient_mJ_per_K2_per_mol_of_atoms": 0.56, "density_g_per_cm3": 10.92, "volume_Å3_per_atom": 15.18, "magnetic_order": "antiferromagnetic", "kind_of_order_is_decided_in_this_method": false, "net_moment_μB_per_formula_unit": 0.0, "dimensions_of_bonding": 3, "is_polar": false, "nearest_neighbours_Å": {"Nb–Pd": 2.69, "Pd–Pd": 2.75, "Mn–Pd": 2.78}, "neighbours": {"Nb": "12 Pd (4 at 2.69, 4 at 2.78 and 4 at 2.84 Å) [cuboctahedron]", "Mn": "12 Pd (4 at 2.78 and 8 at 2.81 Å) [cuboctahedron]", "Pd1": "4 Mn at 2.78 Å and 8 Pd at 2.81 Å [cuboctahedron]", "Pd2": "8 Pd (4 at 2.75 and 4 at 2.78 Å) and 4 Nb at 2.84 Å [cuboctahedron]", "Pd3": "8 Pd (4 at 2.75 and 4 at 2.78 Å) and 4 Nb at 2.78 Å [cuboctahedron]", "Pd4": "2 Nb at 2.69 Å, 8 Pd (6 at 2.78 and 2 at 2.81 Å) and 2 Mn at 2.81 Å [cuboctahedron]"}, "shortest_distances_of_other_pairs_Å": {"Nb–Mn": 3.85, "Nb–Nb": 3.93, "Mn–Mn": 3.93}, "lowest_mixture_of_other_formulas": [{"formula": "NbMnPd6", "space_group": "P4/mmm", "share_of_atoms": 0.667, "formation_energy_eV_per_atom": -0.45, "structure_is_by_analogy": true}, {"formula": "NbPd3", "space_group": "Pmmn", "share_of_atoms": 0.333, "formation_energy_eV_per_atom": -0.442, "structure_is_from": "the Materials Project"}], "energy_above_that_mixture_meV_per_atom": 22}, "structure": {"cell": {"a": 3.928, "c": 11.81}, "sites": [["Nb", "2g", 0, 0, 0.3258], ["Mn", "1a", 0, 0, 0], ["Pd", "1c", 0.5, 0.5, 0], ["Pd", "2e", 0, 0.5, 0.5], ["Pd", "2h", 0.5, 0.5, 0.3367], ["Pd", "4i", 0, 0.5, 0.1703]], "relaxed_in": "r²SCAN", "before_relaxation": {"source": "a calculated one from the Alexandria database", "space_group": "P4/mmm", "cell": {"a": 3.96, "c": 11.907}, "sites": [["Nb", "2g", 0, 0, 0.326], ["Mn", "1a", 0, 0, 0], ["Pd", "1c", 0.5, 0.5, 0], ["Pd", "2e", 0, 0.5, 0.5], ["Pd", "2h", 0.5, 0.5, 0.3358], ["Pd", "4i", 0, 0.5, 0.1692]]}}, "notes_on_the_results": {"notes": ["The magnetic order is undecided, since the lowest states are too close to rank with confidence."]}, "run_times": {"relaxation_and_ground_state": ["The learned potential PET-OMat, first guess at the structure, which DFT may not use (12 atoms): 9 s on 4 vCPUs (Intel Xeon).", "r²SCAN single point, 5 runs (12 atoms, spin-polarised): from 20 s (50 k-points) to 27 s (256 k-points, light settings) on 4 vCPUs (Intel Xeon), summing to 2.0 min.", "r²SCAN single point, 10 runs (spin-polarised): from 8 s (24 atoms, 100 k-points, light settings) to 1.9 min (48 atoms, 108 k-points, light settings) on 16 vCPUs, summing to 6.2 min.", "r²SCAN relaxation (12 atoms, 196 k-points, spin-polarised, 5 steps): 20 s on 16 vCPUs (Intel Xeon).", "r²SCAN single point with band energies (24 atoms, 400 k-points, bands at 113 k-points, spin-polarised): 3.2 min on 16 vCPUs (Intel Xeon).", "Together these used 2.8 vCPU-hours."]}}